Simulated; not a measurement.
{"material": "amorphous Zr₅₇Ti₂₂Bi₂₁ oxide", "family": "optical oxide films and glasses", "design": {"base": "Zr", "second": "Bi", "second_percent": 21, "third": "Ti", "third_percent": 22, "fourth": null, "fourth_percent": 0}, "nominal_atomic_percent": {"Bi": 7.25, "O": 65.46, "Ti": 7.6, "Zr": 19.69}, "method": "One cell of this glass, which learned potentials quenched from the melt and DFT then relaxed. One cell's values scatter about the glass's. Springs kept the hot anions from pairing. So fast a quench leaves more disorder than a real glass has, and the composition may really crystallise or unmix. VASP then calculated the cells in r²SCAN+rVV10 at one k-point, without spin. A cell counts as relaxed if no force is over 0.15 eV/Å. A learned potential proposes how the ions follow a strain or a field, and directions in which it slides are pinned. That can leave one cell's modulus a fifth too high. The moduli are Voigt's averages, an upper bound. Neighbours are counted within 1.32 times the cation's usual distance to its three nearest anions, and their means are over the cations. The mean bond length averages each kind of bond's median. The formation energy is from the elements' crystals and molecules, whose runs had their own cutoff and k-meshes, with no correction. The electrons' responses are plain r²SCAN's. The spectrum is of independent electrons on a finer mesh, with the empty bands raised by HSE06's shift. Tauc's line is fitted where α is 30,000 to 200,000 per cm, and no gap is given where it ends well below the cells' lowest transitions. The index is at 633 nm, from ε∞ in a finite field, with that spectrum's dispersion.", "check_against_measurements": {"summary": "Against measurements on dense films and bulk glasses of oxides and oxynitrides, this method's mean error, and its root-mean-square error in a change, were: density 1% low and 5% (45 cases); Young's modulus 18% low and 21% (29 cases); index 1% high and 3% (34 cases); dielectric constant κ 3% low and 37% (76 cases); Tauc gap 13% low and 23% (31 cases, and 1 with no value). Over amorphous materials of all sorts, they were 1% high and 2% for 50 bond lengths, and 1% high and 13% for 53 coordination numbers. No formation energy or thermal conductivity was compared.", "properties": {"density": {"bar": "met", "least_change_taken_as_resolved": "12%"}, "Young's modulus": {"bar": "missed, with an error in a change of 21% (23% among films), against a bar of 11% and 64% for predicting no change", "least_change_taken_as_resolved": "26%"}, "refractive index": {"bar": "missed, with an error in a change of 4.1% among films, against a bar of 3.5% and 19% for predicting no change", "least_change_taken_as_resolved": "7%"}, "dielectric constant κ": {"bar": "missed, with an error in a change of 37% (45% among films), against a bar of 15% and 90% for predicting no change", "least_change_taken_as_resolved": "57%"}, "Tauc gap": {"bar": "missed, with an error in a change of 23%, against a bar of 9% and 39% for predicting no change", "least_change_taken_as_resolved": "26%"}, "mean bond length": {"bar": "missed, with an error in a change of 2.7% among films, against a bar of 2% and 22% for predicting no change", "least_change_taken_as_resolved": "4%"}, "mean coordination number": {"bar": "missed, with an error in a change of 13% (15% among films), against a bar of 10% and 69% for predicting no change", "least_change_taken_as_resolved": "17%"}}}, "atoms_in_the_cell": {"Bi": 6, "O": 65, "Ti": 8, "Zr": 20}, "density_g_per_cm3": 5.907, "youngs_modulus_gpa": 130.852, "mean_coordination": 6.147, "mean_bond_length_angstrom": 2.117, "formation_energy_ev_per_atom": -3.236, "bulk_modulus_gpa": 111.513, "shear_modulus_gpa": 50.157, "failures": [], "structure_from_the_learned_potential": {"cubic_cell_side_angstrom": 10.833, "positions_angstrom": {"Bi": [[7.229, 5.975, 9.895], [10.818, 5.746, 10.441], [5.015, 3.017, 10.329], [6.112, 9.641, 0.08], [2.049, 9.151, 10.702], [2.519, 0.96, 2.666]], "O": [[6.241, 7.038, 7.737], [4.355, 2.079, 3.422], [6.979, 5.145, 1.068], [0.048, 9.299, 8.751], [5.465, 2.963, 5.44], [3.677, 4.572, 4.643], [0.555, 9.519, 6.14], [1.924, 0.312, 8.338], [9.738, 5.889, 7.46], [10.754, 1.998, 8.803], [6.956, 1.173, 6.219], [8.688, 9.957, 2.223], [10.831, 1.928, 6.083], [1.957, 7.083, 0.483], [8.962, 7.909, 10.403], [9.93, 2.286, 0.549], [0.83, 6.901, 5.498], [8.56, 3.064, 7.953], [6.97, 3.175, 3.114], [10.038, 8.141, 3.691], [7.731, 7.495, 2.471], [6.209, 5.427, 3.847], [3.545, 1.505, 6.428], [9.012, 0.24, 7.996], [8.5, 2.889, 5.214], [1.401, 6.836, 8.572], [5.292, 10.199, 6.694], [3.578, 5.025, 10.186], [4.396, 4.063, 7.526], [7.119, 9.611, 8.951], [8.64, 6.18, 4.76], [10.255, 6.305, 1.778], [9.389, 4.251, 3.169], [3.654, 9.053, 8.258], [7.353, 2.214, 0.212], [0.621, 10.709, 3.329], [3.077, 2.286, 9.551], [8.678, 10.477, 5.089], [8.93, 8.4, 7.44], [1.915, 3.98, 6.815], [3.88, 6.889, 2.634], [9.157, 10.793, 10.539], [9.008, 4.471, 10.482], [4.436, 10.64, 10.233], [4.238, 7.937, 4.966], [0.844, 4.292, 8.96], [7.199, 4.846, 6.307], [1.631, 5.599, 3.21], [3.657, 10.47, 4.174], [5.766, 7.475, 0.196], [3.354, 6.49, 6.824], [5.672, 8.763, 2.786], [0.194, 9.319, 1.027], [4.497, 4.502, 1.934], [1.202, 2.554, 3.499], [7.041, 8.452, 5.606], [2.032, 8.296, 3.743], [10.703, 4.39, 5.291], [6.562, 0.272, 3.771], [5.637, 1.73, 8.566], [1.269, 4.2, 0.686], [9.358, 1.61, 3.132], [1.272, 0.892, 0.67], [6.344, 4.212, 9.129], [3.195, 9.604, 1.659]], "Ti": [[7.775, 4.506, 4.467], [5.084, 3.762, 3.504], [0.586, 9.169, 4.305], [3.837, 8.876, 3.197], [3.516, 3.376, 6.147], [9.116, 9.401, 9.289], [8.017, 1.255, 4.444], [10.526, 2.785, 4.334]], "Zr": [[7.446, 10.113, 6.901], [10.541, 5.968, 3.808], [0.164, 7.644, 7.305], [5.891, 6.598, 2.148], [5.025, 0.89, 5.106], [7.917, 6.732, 6.604], [10.217, 0.425, 1.543], [3.926, 0.292, 8.309], [2.809, 6.473, 4.76], [8.314, 3.537, 1.428], [8.785, 1.862, 9.627], [0.243, 0.316, 7.407], [1.262, 2.523, 10.277], [2.734, 5.226, 8.362], [10.516, 3.759, 7.263], [9.483, 8.118, 1.545], [2.736, 5.522, 1.388], [7.493, 9.162, 3.694], [6.54, 3.128, 7.281], [4.709, 8.072, 6.941]]}}, "structure_relaxed_by_dft": {"cubic_cell_side_angstrom": 10.816, "positions_angstrom": {"Bi": [[7.241, 5.979, 9.865], [10.793, 5.717, 10.413], [5.033, 3.005, 10.348], [6.108, 9.631, 0.104], [2.019, 9.134, 10.611], [2.568, 0.929, 2.57]], "O": [[6.229, 7.009, 7.738], [4.365, 2.072, 3.402], [7.027, 5.138, 1.073], [0.036, 9.286, 8.767], [5.456, 2.96, 5.415], [3.693, 4.575, 4.63], [0.544, 9.502, 6.133], [1.919, 0.307, 8.329], [9.715, 5.878, 7.47], [10.729, 2.017, 8.77], [6.934, 1.181, 6.199], [8.67, 9.933, 2.224], [0.005, 1.902, 6.059], [1.916, 7.057, 0.483], [8.847, 7.953, 10.421], [9.923, 2.273, 0.578], [0.838, 6.842, 5.521], [8.544, 3.071, 7.909], [6.978, 3.154, 3.131], [10.048, 8.116, 3.686], [7.719, 7.478, 2.506], [6.217, 5.409, 3.838], [3.53, 1.514, 6.415], [8.985, 0.254, 7.989], [8.489, 2.886, 5.219], [1.417, 6.843, 8.564], [5.27, 10.2, 6.687], [3.586, 5.018, 10.182], [4.385, 4.055, 7.505], [7.078, 9.602, 8.932], [8.641, 6.175, 4.765], [10.202, 6.251, 1.768], [9.386, 4.23, 3.18], [3.69, 9.052, 8.31], [7.319, 2.205, 0.249], [0.65, 10.693, 3.277], [3.085, 2.292, 9.516], [8.658, 10.467, 5.081], [8.912, 8.398, 7.447], [1.911, 4.002, 6.778], [3.873, 6.887, 2.63], [9.09, 0.005, 10.519], [9.01, 4.346, 10.411], [4.43, 10.696, 10.269], [4.226, 7.946, 4.965], [0.863, 4.294, 8.935], [7.178, 4.853, 6.294], [1.638, 5.585, 3.211], [3.637, 10.468, 4.131], [5.78, 7.427, 0.185], [3.37, 6.493, 6.831], [5.657, 8.758, 2.752], [0.163, 9.289, 0.983], [4.524, 4.521, 1.927], [1.248, 2.533, 3.499], [7.006, 8.445, 5.615], [2.021, 8.279, 3.765], [10.672, 4.365, 5.283], [6.541, 0.264, 3.765], [5.653, 1.725, 8.555], [1.264, 4.179, 0.681], [9.361, 1.603, 3.135], [1.25, 0.843, 0.602], [6.329, 4.201, 9.114], [3.158, 9.561, 1.644]], "Ti": [[7.777, 4.499, 4.476], [5.089, 3.749, 3.495], [0.589, 9.184, 4.288], [3.827, 8.841, 3.179], [3.497, 3.377, 6.125], [9.078, 9.413, 9.289], [7.998, 1.267, 4.436], [10.546, 2.749, 4.321]], "Zr": [[7.425, 10.125, 6.91], [10.541, 5.943, 3.81], [0.164, 7.634, 7.297], [5.895, 6.576, 2.142], [5.002, 0.883, 5.1], [7.897, 6.742, 6.592], [10.189, 0.412, 1.528], [3.93, 0.321, 8.326], [2.813, 6.463, 4.768], [8.329, 3.526, 1.445], [8.752, 1.931, 9.627], [0.23, 0.322, 7.4], [1.26, 2.51, 10.241], [2.745, 5.213, 8.356], [10.482, 3.77, 7.253], [9.466, 8.083, 1.554], [2.732, 5.512, 1.38], [7.468, 9.153, 3.7], [6.52, 3.135, 7.258], [4.712, 8.072, 6.948]]}}, "run_times": ["melt and quench on the learned potential PET-MAD-S 1.6 (with VASP's single points, to correct its pressure), 6 runs (99 to 104 atoms): 5,859 to 7,125 s each on 4 vCPUs (Intel Xeon).", "r²SCAN+rVV10 relaxation in VASP, 6 runs (99 to 104 atoms): 341 to 1,271 s each on 16 vCPUs (AMD EPYC, Intel Xeon).", "r²SCAN response to a field in VASP, 4 runs (99 to 104 atoms): 1,029 to 2,140 s each on 16 vCPUs (AMD EPYC, Intel Xeon).", "r²SCAN response to a field in VASP (again, by damped steps, as the Born charges had missed their sum rule), 4 runs (99 to 104 atoms): 1,661 to 3,050 s each on 16 vCPUs (AMD EPYC, Intel Xeon).", "r²SCAN+rVV10 force constants in VASP, 4 runs (99 to 104 atoms): 415 to 911 s each on 16 vCPUs (AMD EPYC, Intel Xeon).", "r²SCAN+rVV10 elastic constants in VASP, 6 runs (99 to 104 atoms): 715 to 1,470 s each on 16 vCPUs (AMD EPYC, Intel Xeon).", "HSE06 levels in VASP, 4 runs (99 to 104 atoms): 170 to 317 s each on 16 vCPUs (AMD EPYC, Intel Xeon).", "r²SCAN optical spectrum in VASP, 4 runs (99 to 104 atoms): 520 to 1,243 s each on 16 vCPUs (AMD EPYC, Intel Xeon)."]}